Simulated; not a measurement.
{"series": "Sn at charge +1 in amorphous films", "what_changes": "the film", "about": "These values are gathered from the members' own records, and the series may have further members that aren't given here. A pair of members is compared in the methods that have both. The methods disagree on it if two put it in opposite orders, each by more than any stated margin, and it's otherwise too close to tell if one is within that margin. Signs are counted likewise. A percentage is null where the mean size is within the margin. Agreement between methods doesn't show that they're right.", "quantities": [{"quantity": "the barrier to moving 10 Å from the lowest site, in eV", "methods_and_checks": ["Plane-wave PAW DFT, at Γ, as means over one to four periodic amorphous cells. The cells were quenched by a learned potential, or built by bond switching with an assumed chemistry and annealed by one, and then relaxed by DFT. r²SCAN found the structures. The other methods are single points at its lowest sites and its one or two highest tops, and may themselves prefer others. DD-PBE0 is PBE0 with 1/ε∞ of exact exchange. The guest is one added atom, and a charge is the whole cell's. The barriers missed their check, as singly charged ions' barriers in SiO₂ and As₂Se₃ were about a quarter too low, and most other films and charges are unchecked. Cells scatter by about 20%, and barriers over 2.8 eV are usually too high, as lower chains are missed."], "members": [{"member": "amorphous AlN", "note": "Some have doubts on their state or path.", "PBEsol": 4.32, "HSE06": 4.57, "DD-PBE0": 4.57}, {"member": "amorphous SiO₂", "r²SCAN": 0.81, "r²SCAN+rVV10": 0.8, "PBEsol": 0.7, "HSE06": 0.81, "DD-PBE0": 0.79}, {"member": "amorphous SiO₂ of low density", "note": "r²SCAN's cells give 0.42 and 0.38.", "r²SCAN+rVV10": 0.43, "PBEsol": 0.45, "HSE06": 0.37, "DD-PBE0": 0.37}, {"member": "amorphous SiO₂ of ordinary density, built by bond switching", "note": "r²SCAN's cells give 0.42 and 0.97.", "r²SCAN": 0.7, "r²SCAN+rVV10": 0.69, "PBEsol": 0.58, "HSE06": 0.72, "DD-PBE0": 0.66}, {"member": "amorphous sp²-bonded BN", "note": "Some have doubts on their state or path.", "r²SCAN": 3.34, "r²SCAN+rVV10": 3.38, "PBEsol": 2.96, "HSE06": 3.19, "DD-PBE0": 3.23}, {"member": "borosilicate glass with four B to 15 Si", "note": "r²SCAN's cells give 0.46 and 0.62.", "r²SCAN": 0.54, "r²SCAN+rVV10": 0.56, "PBEsol": 0.57, "HSE06": 0.48, "DD-PBE0": 0.5}, {"member": "densified amorphous SiO₂", "r²SCAN": 1.97, "r²SCAN+rVV10": 1.94, "PBEsol": 1.7, "HSE06": 2.0, "DD-PBE0": 2.02}, {"member": "fluorosilicate glass (SiOF) with 7% F", "note": "Some have doubts on their state or path.", "r²SCAN": 1.04, "r²SCAN+rVV10": 1.02, "HSE06": 1.11, "DD-PBE0": 1.12}]}]}